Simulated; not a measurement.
{"formula": "K3AgCd2Cl9", "space_group": "P-3m1", "property": "band gap", "method": {"name": "HSE06, without phonons or spin–orbit coupling", "program": "dft", "known_error": "In our tests HSE06 left no gap in two magnets that are measured to have one of about 1 eV or more."}, "notes": ["The calculation keeps the crystal's symmetry, so it could miss a gap that needs orbitals or charges to order, or atoms to pair.", "The remaining notes are on the crystal's structure and ground state.", "Without a U, r²SCAN+rVV10 can turn an insulating oxide or halide with moments into a metal.", "r²SCAN+rVV10 can give a metal moments that are too large, or that the real one lacks, and can choose the wrong order."], "structure": {"cell": {"a": 7.237, "c": 8.895}, "sites": [["K", "1a", 0, 0, 0], ["K", "2d", "1/3", "2/3", 0.3428], ["Ag", "1b", 0, 0, 0.5], ["Cd", "2d", "1/3", "2/3", 0.8313], ["Cl", "3e", 0.5, 0, 0], ["Cl", "6i", 0.1668, 0.8332, 0.6641]], "relaxed_in": "r²SCAN+rVV10", "starting_structure": "a calculated one from the Alexandria database"}, "values": {"band_gap_eV": 0.0, "sizes_of_the_largest_moments_within_atomic_spheres_μB": {"Ag": 0.31}}, "ground_state": {"method": "r²SCAN+rVV10", "program": "dft", "energy_above_hull_meV_per_atom": 75, "band_gap_eV": 0.0, "magnetic_order": "antiferromagnetic"}, "notes_on_the_results": {"notes": ["The remaining notes are on the crystal's structure and ground state.", "The ground state's Fermi level lies about 0.3 eV below a gap of about 2.2 eV, with 2 holes between them for every 30 atoms."]}, "run_times": {"this_property": ["HSE06 single point with band energies (30 atoms, 9 k-points, bands at 6 k-points, spin-polarised): 64 s on 32 vCPUs (AMD EPYC).", "PBEsol+U single point (30 atoms, 4 k-points, spin-polarised): 8 s on 4 vCPUs (AMD EPYC).", "HSE06 single point (30 atoms, 9 k-points, spin-polarised): 61 s on 16 vCPUs (Intel Xeon).", "Together these used 51 vCPU-minutes."]}}